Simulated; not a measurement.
{"material": "FeSn₂", "family": "alloyed compounds of solder joints and wire bonds", "design": {"compound": "FeSn2", "pad_additive": "none", "pad_percent": 10, "solder_additive": "none", "solder_percent": 50}, "formula": "FeSn2", "started_from": "a measured structure of the plain compound (Armbrüster et al., Zeitschrift für Kristallographie - New Crystal Structures 222, 83, 2007; Crystallography Open Database 8102963)", "space_group_of_that_start": "I4/mcm", "method": "r²SCAN, at 0 K, with the cell and atoms relaxed and without spin–orbit coupling", "check_against_measurements": {"summary": "For plain compounds the change of volume passed its check against diffraction, where differences between two missed by 1.6 percentage points (root mean square, 106 crystals), or 2.1 for those of Fe and Co (19). So did an additive's effect on it in alloys without Fe or Co, missing by 0.8 in 10 series. The heat was compared with calorimetry on 52 crystals, and on 11 additions, whose effects it missed by 3.7 kJ for each mole of atoms, against a bar of 2.5, and the energy above rivals is unchecked.", "properties": {"change of volume": {"bar": "missed, with an error in an additive's effect of 1.01 percentage points in alloys with Fe or Co, the only ones that missed, against a bar of 1 and 1.7 for predicting no change", "least_change_taken_as_resolved": "2.2 percentage points"}, "heat of reaction": {"bar": "missed, with an error in a change of 11 kJ for each mole of atoms, against a bar of 8 and 27 for predicting no change", "least_change_taken_as_resolved": "11.1 kJ/mol of atoms"}}}, "warnings": "The compound is in the lowest of the ordered structures that were tried, which isn't always the one that is known, and it may form only when hot or under pressure. Most measured compounds of Cu, Ni, Fe and Co give out more heat than is calculated, so a positive heat needn't mean that one doesn't form. The rivals are the elements and a list of binary compounds, calculated in the same way, with no solid solutions or ternary compounds. Phonons aren't tested.", "volume_change_on_forming_from_the_solid_elements_percent": -13.2, "heat_of_formation_kJ_per_mole_of_atoms": 5.96, "energy_above_its_rivals_kJ_per_mole_of_atoms": 5.96, "rivals_lowest_mixture_by_shares_of_the_atoms": {"Fe": 0.333, "Sn": 0.667}, "largest_move_of_an_atom_on_relaxing_angstrom": 0.0, "largest_strain_of_the_cells_shape_percent": 1.1, "passes_the_test_of_stability": true, "test_of_stability": "On relaxing, no atom moves by over 0.6 Å and the cell's shape strains by at most 12%. The crystal also lies at most 5 kJ for each mole of atoms above its rivals, or, if the compound without additives already lies above its own rivals, at most 5 kJ more than that.", "volume_cubic_angstrom_per_atom": 19.355, "density_g_per_cm3": 8.387, "structure_before_relaxing": {"cell_angstrom": [[-3.2665, 3.2665, 2.66], [3.2665, -3.2665, 2.66], [3.2665, 3.2665, -2.66]], "symbols": ["Fe", "Fe", "Sn", "Sn", "Sn", "Sn"], "fractional_positions": [[0.25, 0.25, 0.0], [0.75, 0.75, 0.0], [0.6611, 0.1611, 0.8222], [0.3389, 0.8389, 0.1778], [0.1611, 0.3389, 0.5], [0.8389, 0.6611, 0.5]]}, "structure_after_relaxing": {"cell_angstrom": [[-3.3103, 3.3103, 2.6494], [3.3103, -3.3103, 2.6494], [3.3103, 3.3103, -2.6494]], "symbols": ["Fe", "Fe", "Sn", "Sn", "Sn", "Sn"], "fractional_positions": [[0.25, 0.25, 0.0], [0.75, 0.75, 0.0], [0.66153, 0.16153, 0.82307], [0.33847, 0.83847, 0.17693], [0.16153, 0.33847, 0.5], [0.83847, 0.66153, 0.5]]}, "moments_from_a_parallel_start_bohr_magnetons": [2.47, 2.47, -0.08, -0.08, -0.08, -0.08], "unused_percentage": "Where the design's additive is \"none\", nothing is added, and the percentage beside it has no effect.", "run_times": ["r²SCAN relaxation of the cell, 3 runs (6 atoms): 206 to 329 s each on 16 vCPUs (AMD EPYC).", "r²SCAN relaxation of the cell (6 atoms): 520 s on 4 vCPUs (AMD EPYC)."]}